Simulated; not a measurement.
{"material": "amorphous Al₆₀Si₂₅Sc₁₅ oxynitride with 50% N", "nominal_atomic_percent": {"Al": 26.09, "N": 28.26, "O": 28.26, "Sc": 6.52, "Si": 10.87}, "how_its_cells_were_made": "The learned potential PET-MAD-S 1.6 cooled 6 melts of about 100 atoms (starting temperature 3800 to 4300 K) at 83 to 94 K/ps, with its pressure corrected to DFT's, to 45% of their starting temperature, and then to 300 K in a few ps. VASP, in r²SCAN+rVV10 without spin, then relaxed each glass's atoms and volume at 0 K. Springs kept the hot anions from pairing. So fast a quench leaves more disorder than a real glass has, and the composition may really crystallise or unmix.", "cell": "Number 6 of 6. One cell's values scatter about the glass's.", "atoms_in_the_cell": {"Al": 26, "N": 28, "O": 28, "Sc": 6, "Si": 11}, "structure": {"method": "A learned potential's quench, last relaxed in r²SCAN+rVV10 by our DFT code.", "cubic_cell_side_angstrom": 10.339, "positions_angstrom": {"Al": [[4.71, 0.58, 10.13], [2.14, 6.5, 1.99], [0.01, 3.56, 5.3], [7.66, 7.47, 7.78], [7.73, 1.82, 9.89], [3.71, 2.9, 2.34], [6.85, 5.26, 9.11], [4.75, 7.76, 8.67], [9.99, 5.46, 7.76], [5.55, 4.41, 6.21], [2.61, 7.54, 7.04], [8.15, 5.41, 5.41], [8.5, 8.68, 5.1], [3.22, 10.26, 7.36], [5.47, 5.84, 1.8], [0.51, 0.41, 4.65], [6.21, 7.99, 3.34], [3.0, 4.37, 6.9], [5.24, 2.62, 8.08], [3.81, 6.34, 4.53], [3.28, 9.49, 4.46], [9.58, 7.62, 9.76], [9.78, 2.32, 7.46], [3.43, 5.62, 9.88], [0.37, 9.22, 2.14], [8.2, 4.22, 1.51]], "N": [[4.27, 3.05, 6.57], [7.62, 7.24, 5.97], [10.22, 9.15, 5.54], [3.37, 0.55, 5.69], [1.61, 4.45, 5.78], [7.38, 10.2, 5.63], [5.26, 5.27, 10.31], [8.01, 2.94, 2.87], [8.9, 1.16, 0.82], [5.64, 1.87, 4.36], [3.96, 10.16, 1.43], [2.9, 7.79, 5.18], [7.35, 3.61, 10.3], [3.24, 2.88, 4.04], [8.47, 1.27, 8.23], [2.55, 5.51, 3.48], [6.67, 4.44, 4.83], [3.69, 7.05, 1.18], [0.74, 7.5, 2.7], [5.3, 9.31, 4.24], [1.88, 10.19, 3.35], [0.7, 6.89, 7.0], [8.56, 6.31, 8.85], [5.36, 3.75, 2.18], [9.21, 8.6, 0.9], [9.21, 4.17, 6.62], [2.51, 2.1, 1.28], [4.77, 2.5, 9.88]], "O": [[6.51, 0.56, 10.25], [0.58, 3.47, 3.65], [4.27, 8.76, 7.32], [5.89, 1.09, 7.55], [5.25, 6.54, 3.51], [6.08, 6.79, 8.22], [9.73, 0.45, 3.23], [0.73, 1.77, 8.64], [9.79, 8.89, 8.45], [7.33, 5.74, 1.91], [4.22, 5.62, 6.14], [7.25, 0.42, 2.86], [2.99, 4.31, 8.66], [6.26, 4.13, 7.82], [5.98, 8.24, 1.62], [1.23, 10.11, 0.82], [7.95, 8.23, 3.45], [0.71, 6.78, 10.12], [3.37, 0.73, 8.88], [0.03, 1.79, 5.79], [4.88, 8.95, 9.86], [7.1, 9.16, 7.91], [9.78, 4.99, 1.25], [9.42, 5.9, 4.28], [3.26, 6.86, 8.59], [2.09, 5.01, 0.71], [0.29, 4.39, 9.08], [1.81, 9.18, 7.48]], "Sc": [[2.47, 2.5, 9.59], [7.49, 9.62, 1.11], [5.88, 8.59, 6.14], [10.18, 0.3, 9.72], [9.12, 6.8, 2.44], [0.97, 6.71, 4.71]], "Si": [[2.42, 0.48, 1.81], [8.61, 1.41, 2.46], [7.33, 0.37, 7.34], [0.56, 5.21, 0.09], [6.36, 0.35, 4.28], [2.03, 4.04, 4.15], [0.33, 8.56, 7.07], [4.07, 2.01, 5.22], [5.66, 3.64, 0.41], [6.47, 3.27, 3.63], [4.41, 8.57, 1.06]]}}, "density": {"method": "The volume that VASP's r²SCAN+rVV10 gave after the learned potential's quench.", "known_error": "It was 4% from the measured density (root mean square) in 45 oxide glasses and dense films.", "g_per_cm3": 3.19}, "thermal_conductivity": {"method": "Calculated by the harmonic theory of Allen and Feldman, in r²SCAN+rVV10 without spin, by our plane-wave PAW DFT code. That relaxed the cell's atoms again at its volume, to 0.003 eV/Å, and found its force constants by perturbation theory, at 500 eV and Γ. They were interpolated to 4×4×4 wavevectors, with the long-ranged forces of the Born charges. A mode's diffusivity sums its couplings to the others by the heat flux, and we gave that sum's delta function a Gaussian's standard deviation of 1.6 meV, which is four spacings of the lower half of the modes. The modes have Bose–Einstein statistics, and the structure is frozen at every temperature. Anharmonicity, the long free paths of sound waves, any electrons' heat and a film's interfaces are left out.", "known_error": "It usually reads low, and it failed its check on films. For about 55 bulk oxide glasses at room temperature, it gave a median 0.8 of the measured value, and 0.65 to 1.1 for eight in ten. About a quarter of those were measured as diffusivities, which we multiplied by our own heat capacities. For 19 oxide and nitride films the median was 0.8 too, but that range was 0.5 to 1.6, and it predicted the changes between one laboratory's films no better than assuming none. In–Zn and In–Ga–Zn oxides read 0.45 to 0.75, and no oxide of Hf or Zr could be checked. Other temperatures are nearly unchecked, and the cold values can be much lower still, as Si₃N₄'s was at 100 K.", "cautions": ["Some of these results are doubtful; see the notes after them."], "at_300_k_w_per_m_k": 1.32, "along_x_y_and_z_at_300_k_w_per_m_k": [1.29, 1.33, 1.35], "by_temperature_w_per_m_k": {"100 K": 0.521, "150 K": 0.821, "200 K": 1.04, "250 K": 1.2, "300 K": 1.32, "400 K": 1.47, "500 K": 1.56, "600 K": 1.61}, "notes_on_the_results": {"cautions": ["In this cell, halving or doubling the Gaussian changes the value at 100 K by 12%."]}}, "dielectric_response": {"method": "Perturbation theory in r²SCAN+rVV10 by our DFT code, on a shifted 2×2×2 mesh, with the ions' part from the harmonic modes at Γ. One soft mode can dominate that part in a cell.", "known_error": "These weren't themselves checked against measurements. In 356 oxide cells both constants were a median 2% above those of a method in VASP, whose static constant erred by about 25% against measured oxides. That one was 1.6 to 1.8 times too high for five of nine films with much La or Zr, and only 0.4 to 0.6 of the four highest measured constants, those of Nb₂O₅, SrTa₂O₆, LaLuO₃ and a bismuth borate.", "electronic_dielectric_constant": 3.82, "static_dielectric_constant": 11.0, "mean_born_charges_e": {"Al": 2.75, "N": -2.42, "O": -2.09, "Sc": 3.47, "Si": 3.09}}, "run_times": ["r²SCAN+rVV10 relaxation, perturbation theory with a field and Allen–Feldman sums in our DFT code (99 atoms): 392 s on 16 vCPUs (AMD EPYC)."]}